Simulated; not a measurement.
{"formula": "Na2MnHfTe4", "space_group": "P2/m", "property": "altermagnetism and spin splitting", "method": {"name": "r²SCAN+rVV10", "program": "dft", "known_error": "Its classing of a given order agreed with a second analysis for all 137 antiferromagnets in our tests, so it is as sure as the calculated order and structure."}, "notes": ["These values belong to the calculated collinear order, which may well not be the real one, and another order would have others.", "The values leave out spin–orbit coupling.", "The remaining notes are on the crystal's structure and ground state.", "r²SCAN+rVV10 can choose the wrong magnetic order, or give one to a crystal that really has none."], "caution": "The crystal's structure or ground state is in some doubt; see the notes after the results.", "values": {"is_altermagnet": false, "largest_spin_moment_within_a_sphere_μB": 4.44}, "structure": {"cell": {"a": 7.28, "b": 4.162, "c": 7.759, "beta": 108.16}, "sites": [["Na", "1a", 0, 0, 0], ["Na", "1e", 0.5, 0.5, 0], ["Mn", "1f", 0, 0.5, 0.5], ["Hf", "1g", 0.5, 0, 0.5], ["Te", "2m", 0.2397, 0, 0.7153], ["Te", "2n", 0.2637, 0.5, 0.2767]], "relaxed_in": "r²SCAN+rVV10", "starting_structure": "a calculated one from the Alexandria database"}, "ground_state": {"method": "r²SCAN+rVV10", "program": "dft", "energy_above_hull_meV_per_atom": 22, "magnetic_order": "antiferromagnetic"}, "notes_on_the_results": {"notes": ["In the calculated order, spins are opposed in all of the Mn–Mn pairs at 4.16 Å. The real crystal's pattern can be another.", "It isn't an altermagnet, since a translation takes one spin's atoms to the other's, which makes the two spins' bands the same at every k-point. None of the orders that were searched is one.", "The remaining notes are on the crystal's structure and ground state.", "Calculated moments can open a gap as narrow as this crystal's in one that is really a metal, as r²SCAN's do in TaSe₂, though a real gap may also be wider."]}}